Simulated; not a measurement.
{"formula": "Sr5V3O12Cl", "space_group": "P6_3/m", "property": "infrared spectrum", "method": {"name": "r²SCAN, from the harmonic vibrations at Γ and the Born charges", "program": "dft", "known_error": "In our tests of r²SCAN on 200 measured infrared and Raman lines of 41 crystals, half of the frequencies were within 1.6% and nine in ten within 7%, soft ones worst, but no intensity was compared with a measurement."}, "notes": ["By symmetry, the optical modes are 12Ag + 8E1g + 12E2g, seen in Raman spectra alone; 8Au + 12E1u, seen in infrared spectra alone; and 8Bg + 13Bu + 9E2u, seen in neither.", "Only a few kinds of bond are examined in naming a mode's motion, so it may also stretch others.", "The lines are at their harmonic, transverse frequencies. Stability away from Γ wasn't calculated. Intensities are areas, averaged over directions and for a mole of the formula as it's written. A relative one has the largest as 100, and is null where symmetry forbids the line. Brackets give the direction of the field that is absorbed. Only the main shares of the kinetic energy are given.", "The remaining notes are on the crystal's structure and ground state.", "In our tests on thirteen oxides of pentavalent V, the gap in r²SCAN was from 13% narrower than the measured one to 30% wider, and more often wider."], "structure": {"cell": {"a": 10.236, "c": 7.278}, "sites": [["Sr", "4f", "1/3", "2/3", -0.0024], ["Sr", "6h", 0.2516, -0.0007, 0.25], ["V", "6h", 0.0337, 0.6267, 0.25], ["O", "6h", 0.1298, 0.5287, 0.25], ["O", "6h", 0.4884, 0.3301, 0.25], ["O", "12i", 0.0956, 0.7424, 0.0637], ["Cl", "2b", 0, 0, 0]], "relaxed_in": "r²SCAN", "starting_structure": "a measured one from the Crystallography Open Database"}, "values": {"infrared_active_lines": 20, "strongest_line_cm-1": 805, "its_intensity_km_per_mol": 5922, "total_intensity_km_per_mol": 12618, "highest_polar_longitudinal_frequency_cm-1": 913, "lines": [{"frequency_cm-1": 55, "symmetry": "E1g", "relative_intensity": null, "raman_active": true, "kinetic_energy": "Sr 52%, O 39%"}, {"frequency_cm-1": 59, "symmetry": "Au (∥ c)", "relative_intensity": 0, "raman_active": false, "kinetic_energy": "Cl 79%, O 16%"}, {"frequency_cm-1": 67, "symmetry": "E1u (⊥ c)", "relative_intensity": 1, "raman_active": false, "kinetic_energy": "Sr 55%, O 25%"}, {"frequency_cm-1": 77, "symmetry": "E2u", "relative_intensity": null, "raman_active": false, "kinetic_energy": "Sr 51%, O 33%"}, {"frequency_cm-1": 78, "symmetry": "Bu", "relative_intensity": null, "raman_active": false, "kinetic_energy": "Sr 52%, O 29%, V 19%"}, {"frequency_cm-1": 80, "symmetry": "E2g", "relative_intensity": null, "raman_active": true, "kinetic_energy": "Sr 76%, O 22%"}, {"frequency_cm-1": 87, "symmetry": "E1g", "relative_intensity": null, "raman_active": true, "kinetic_energy": "Sr 70%, O 19%"}, {"frequency_cm-1": 88, "symmetry": "Ag", "relative_intensity": null, "raman_active": true, "kinetic_energy": "Sr 81%"}, {"frequency_cm-1": 90, "symmetry": "Bg", "relative_intensity": null, "raman_active": false, "kinetic_energy": "Sr 58%, O 41%"}, {"frequency_cm-1": 91, "symmetry": "E2g", "relative_intensity": null, "raman_active": true, "kinetic_energy": "Sr 79%"}, {"frequency_cm-1": 98, "symmetry": "E2u", "relative_intensity": null, "raman_active": false, "kinetic_energy": "Sr 73%"}, {"frequency_cm-1": 109, "symmetry": "Bg", "relative_intensity": null, "raman_active": false, "kinetic_energy": "Sr 58%, O 31%"}, {"frequency_cm-1": 110, "symmetry": "Bu", "relative_intensity": null, "raman_active": false, "kinetic_energy": "Sr 73%, O 25%"}, {"frequency_cm-1": 111, "symmetry": "E1u (⊥ c)", "relative_intensity": 9, "raman_active": false, "kinetic_energy": "Sr 61%, O 27%"}, {"frequency_cm-1": 112, "symmetry": "Ag", "relative_intensity": null, "raman_active": true, "kinetic_energy": "O 50%, V 27%, Sr 24%", "motion": "shifts VO₄ groups"}, {"frequency_cm-1": 116, "symmetry": "Au (∥ c)", "relative_intensity": 0, "raman_active": false, "kinetic_energy": "Sr 63%, O 36%"}, {"frequency_cm-1": 126, "symmetry": "E2g", "relative_intensity": null, "raman_active": true, "kinetic_energy": "O 41%, Sr 36%, V 24%", "motion": "shifts VO₄ groups"}, {"frequency_cm-1": 126, "symmetry": "Au (∥ c)", "relative_intensity": 2, "raman_active": false, "kinetic_energy": "O 50%, Sr 33%, Cl 15%"}, {"frequency_cm-1": 133, "symmetry": "E2u", "relative_intensity": null, "raman_active": false, "kinetic_energy": "Cl 47%, Sr 34%, O 17%"}, {"frequency_cm-1": 135, "symmetry": "Bu", "relative_intensity": null, "raman_active": false, "kinetic_energy": "Sr 61%, O 25%"}, {"frequency_cm-1": 143, "symmetry": "E1g", "relative_intensity": null, "raman_active": true, "kinetic_energy": "O 56%, Sr 42%"}, {"frequency_cm-1": 145, "symmetry": "E1u (⊥ c)", "relative_intensity": 9, "raman_active": false, "kinetic_energy": "Sr 73%"}, {"frequency_cm-1": 150, "symmetry": "Ag", "relative_intensity": null, "raman_active": true, "kinetic_energy": "Sr 67%, O 18%"}, {"frequency_cm-1": 158, "symmetry": "E2g", "relative_intensity": null, "raman_active": true, "kinetic_energy": "O 44%, Sr 36%, V 20%"}, {"frequency_cm-1": 162, "symmetry": "Ag", "relative_intensity": null, "raman_active": true, "kinetic_energy": "Sr 59%, O 22%, V 18%"}, {"frequency_cm-1": 163, "symmetry": "Bu", "relative_intensity": null, "raman_active": false, "kinetic_energy": "Cl 89%"}, {"frequency_cm-1": 164, "symmetry": "Bg", "relative_intensity": null, "raman_active": false, "kinetic_energy": "O 51%, Sr 47%"}, {"frequency_cm-1": 166, "symmetry": "E1u (⊥ c)", "relative_intensity": 3, "raman_active": false, "kinetic_energy": "Cl 42%, Sr 25%, O 23%"}, {"frequency_cm-1": 167, "symmetry": "E2u", "relative_intensity": null, "raman_active": false, "kinetic_energy": "O 43%, V 25%, Sr 24%"}, {"frequency_cm-1": 168, "symmetry": "E2g", "relative_intensity": null, "raman_active": true, "kinetic_energy": "Sr 51%, O 35%"}, {"frequency_cm-1": 175, "symmetry": "E1g", "relative_intensity": null, "raman_active": true, "kinetic_energy": "O 51%, Sr 25%, V 24%"}, {"frequency_cm-1": 186, "symmetry": "E1u (⊥ c)", "relative_intensity": 6, "raman_active": false, "kinetic_energy": "O 43%, V 26%, Cl 18%"}, {"frequency_cm-1": 187, "symmetry": "Bu", "relative_intensity": null, "raman_active": false, "kinetic_energy": "O 55%, V 40%", "motion": "shifts VO₄ groups"}, {"frequency_cm-1": 193, "symmetry": "Bg", "relative_intensity": null, "raman_active": false, "kinetic_energy": "V 43%, O 39%, Sr 18%", "motion": "shifts VO₄ groups"}, {"frequency_cm-1": 195, "symmetry": "E2u", "relative_intensity": null, "raman_active": false, "kinetic_energy": "O 61%, Cl 32%", "motion": "turns VO₄ groups"}, {"frequency_cm-1": 195, "symmetry": "Au (∥ c)", "relative_intensity": 9, "raman_active": false, "kinetic_energy": "Sr 39%, O 38%, V 24%"}, {"frequency_cm-1": 201, "symmetry": "Bu", "relative_intensity": null, "raman_active": false, "kinetic_energy": "O 59%, V 20%, Sr 17%"}, {"frequency_cm-1": 202, "symmetry": "Ag", "relative_intensity": null, "raman_active": true, "kinetic_energy": "Sr 56%, O 27%, V 17%"}, {"frequency_cm-1": 204, "symmetry": "Bu", "relative_intensity": null, "raman_active": false, "kinetic_energy": "Sr 91%"}, {"frequency_cm-1": 208, "symmetry": "E2g", "relative_intensity": null, "raman_active": true, "kinetic_energy": "O 59%, V 24%, Sr 18%"}, {"frequency_cm-1": 210, "symmetry": "Ag", "relative_intensity": null, "raman_active": true, "kinetic_energy": "O 83%", "motion": "turns VO₄ groups"}, {"frequency_cm-1": 230, "symmetry": "E1u (⊥ c)", "relative_intensity": 3, "raman_active": false, "kinetic_energy": "O 64%, Sr 15%"}, {"frequency_cm-1": 240, "symmetry": "Au (∥ c)", "relative_intensity": 2, "raman_active": false, "kinetic_energy": "O 90%", "motion": "turns VO₄ groups"}, {"frequency_cm-1": 240, "symmetry": "Bg", "relative_intensity": null, "raman_active": false, "kinetic_energy": "O 84%, Sr 16%", "motion": "turns VO₄ groups"}, {"frequency_cm-1": 242, "symmetry": "E2u", "relative_intensity": null, "raman_active": false, "kinetic_energy": "O 83%", "motion": "turns VO₄ groups"}, {"frequency_cm-1": 243, "symmetry": "E1g", "relative_intensity": null, "raman_active": true, "kinetic_energy": "O 84%", "motion": "turns VO₄ groups"}, {"frequency_cm-1": 340, "symmetry": "Bg", "relative_intensity": null, "raman_active": false, "kinetic_energy": "O 98%", "motion": "bends VO₄ groups"}, {"frequency_cm-1": 340, "symmetry": "Ag", "relative_intensity": null, "raman_active": true, "kinetic_energy": "O 87%", "motion": "bends VO₄ groups"}, {"frequency_cm-1": 347, "symmetry": "E2u", "relative_intensity": null, "raman_active": false, "kinetic_energy": "O 98%", "motion": "bends VO₄ groups"}, {"frequency_cm-1": 348, "symmetry": "E1g", "relative_intensity": null, "raman_active": true, "kinetic_energy": "O 98%", "motion": "bends VO₄ groups"}, {"frequency_cm-1": 348, "symmetry": "E1u (⊥ c)", "relative_intensity": 0, "raman_active": false, "kinetic_energy": "O 86%", "motion": "bends VO₄ groups"}, {"frequency_cm-1": 357, "symmetry": "Bu", "relative_intensity": null, "raman_active": false, "kinetic_energy": "O 81%, V 19%", "motion": "bends VO₄ groups"}, {"frequency_cm-1": 359, "symmetry": "E2g", "relative_intensity": null, "raman_active": true, "kinetic_energy": "O 96%", "motion": "bends VO₄ groups"}, {"frequency_cm-1": 364, "symmetry": "Au (∥ c)", "relative_intensity": 3, "raman_active": false, "kinetic_energy": "O 79%, V 20%", "motion": "bends VO₄ groups"}, {"frequency_cm-1": 366, "symmetry": "E2u", "relative_intensity": null, "raman_active": false, "kinetic_energy": "O 83%, V 16%", "motion": "bends VO₄ groups"}, {"frequency_cm-1": 390, "symmetry": "E2g", "relative_intensity": null, "raman_active": true, "kinetic_energy": "O 76%, V 22%", "motion": "bends VO₄ groups"}, {"frequency_cm-1": 390, "symmetry": "E1u (⊥ c)", "relative_intensity": 0, "raman_active": false, "kinetic_energy": "O 87%", "motion": "bends VO₄ groups"}, {"frequency_cm-1": 393, "symmetry": "E1g", "relative_intensity": null, "raman_active": true, "kinetic_energy": "O 85%", "motion": "bends VO₄ groups"}, {"frequency_cm-1": 397, "symmetry": "Au (∥ c)", "relative_intensity": 1, "raman_active": false, "kinetic_energy": "O 100%", "motion": "bends VO₄ groups"}, {"frequency_cm-1": 398, "symmetry": "Ag", "relative_intensity": null, "raman_active": true, "kinetic_energy": "O 83%, V 15%", "motion": "bends VO₄ groups"}, {"frequency_cm-1": 407, "symmetry": "Bg", "relative_intensity": null, "raman_active": false, "kinetic_energy": "O 90%", "motion": "bends VO₄ groups"}, {"frequency_cm-1": 407, "symmetry": "E1u (⊥ c)", "relative_intensity": 4, "raman_active": false, "kinetic_energy": "O 80%, V 19%", "motion": "bends VO₄ groups"}, {"frequency_cm-1": 411, "symmetry": "Bu", "relative_intensity": null, "raman_active": false, "kinetic_energy": "O 93%", "motion": "bends VO₄ groups"}, {"frequency_cm-1": 425, "symmetry": "Bu", "relative_intensity": null, "raman_active": false, "kinetic_energy": "O 81%, V 19%", "motion": "bends VO₄ groups"}, {"frequency_cm-1": 436, "symmetry": "E2g", "relative_intensity": null, "raman_active": true, "kinetic_energy": "O 86%", "motion": "bends VO₄ groups"}, {"frequency_cm-1": 440, "symmetry": "Ag", "relative_intensity": null, "raman_active": true, "kinetic_energy": "O 84%", "motion": "bends VO₄ groups"}, {"frequency_cm-1": 805, "symmetry": "E1u (⊥ c)", "relative_intensity": 100, "raman_active": false, "kinetic_energy": "O 65%, V 35%", "motion": "stretches V–O antisymmetrically"}, {"frequency_cm-1": 808, "symmetry": "E2g", "relative_intensity": null, "raman_active": true, "kinetic_energy": "O 67%, V 33%", "motion": "stretches V–O antisymmetrically"}, {"frequency_cm-1": 817, "symmetry": "Bu", "relative_intensity": null, "raman_active": false, "kinetic_energy": "O 73%, V 27%", "motion": "stretches V–O antisymmetrically"}, {"frequency_cm-1": 818, "symmetry": "Ag", "relative_intensity": null, "raman_active": true, "kinetic_energy": "O 71%, V 29%", "motion": "stretches V–O antisymmetrically"}, {"frequency_cm-1": 825, "symmetry": "Au (∥ c)", "relative_intensity": 51, "raman_active": false, "kinetic_energy": "O 68%, V 32%", "motion": "stretches V–O antisymmetrically"}, {"frequency_cm-1": 834, "symmetry": "E2g", "relative_intensity": null, "raman_active": true, "kinetic_energy": "O 70%, V 29%", "motion": "stretches V–O antisymmetrically"}, {"frequency_cm-1": 836, "symmetry": "E1g", "relative_intensity": null, "raman_active": true, "kinetic_energy": "O 67%, V 33%", "motion": "stretches V–O antisymmetrically"}, {"frequency_cm-1": 839, "symmetry": "E2u", "relative_intensity": null, "raman_active": false, "kinetic_energy": "O 68%, V 32%", "motion": "stretches V–O antisymmetrically"}, {"frequency_cm-1": 854, "symmetry": "Ag", "relative_intensity": null, "raman_active": true, "kinetic_energy": "O 72%, V 28%", "motion": "stretches V–O antisymmetrically"}, {"frequency_cm-1": 857, "symmetry": "E1u (⊥ c)", "relative_intensity": 2, "raman_active": false, "kinetic_energy": "O 88%", "motion": "stretches V–O"}, {"frequency_cm-1": 858, "symmetry": "Bg", "relative_intensity": null, "raman_active": false, "kinetic_energy": "O 67%, V 33%", "motion": "stretches V–O antisymmetrically"}, {"frequency_cm-1": 871, "symmetry": "Bu", "relative_intensity": null, "raman_active": false, "kinetic_energy": "O 95%", "motion": "stretches V–O"}, {"frequency_cm-1": 874, "symmetry": "E2g", "relative_intensity": null, "raman_active": true, "kinetic_energy": "O 94%", "motion": "stretches V–O"}, {"frequency_cm-1": 874, "symmetry": "Ag", "relative_intensity": null, "raman_active": true, "kinetic_energy": "O 90%", "motion": "stretches V–O"}, {"frequency_cm-1": 878, "symmetry": "E1u (⊥ c)", "relative_intensity": 8, "raman_active": false, "kinetic_energy": "O 79%, V 21%", "motion": "stretches V–O"}, {"frequency_cm-1": 912, "symmetry": "Bu", "relative_intensity": null, "raman_active": false, "kinetic_energy": "O 67%, V 33%", "motion": "stretches V–O antisymmetrically"}]}, "ground_state": {"method": "r²SCAN", "program": "dft", "energy_above_hull_meV_per_atom": 0, "magnetic_order": "none"}, "notes_on_the_results": {"notes": ["The Born charges, as means over directions and each element's atoms, are 2.63 for Sr, 3.32 for V, −1.82 for O and −1.29 for Cl. A line's dipole needn't follow from the mean Born charges, since their principal values run from −3.57 to −1.00 for O."]}, "run_times": {"this_property": ["r²SCAN DFPT Γ-point phonons, permittivity and Born charges with their ground state (42 atoms, 36 k-points, further k-points of its own for the field's response): 3.0 min on 16 vCPUs (Intel Xeon)."]}}